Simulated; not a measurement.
{"formula": "CaLa2Co4Ga2", "space_group": "C2/m", "property": "Bader charges", "method": {"name": "r²SCAN, with Bader's analysis of the density", "program": "our DFT code", "known_error": "In our tests on over 100 crystals, our DFT code's and VASP's mean charges of an element differed by 0.01 e in the median, and by about 0.3 e at most, in perchlorates, where our DFT code's match a calculation with all the electrons."}, "notes": ["Sites are numbered by element in the order of the structure's list, and are given only where an element's atoms differ by 0.05 e or more.", "A Bader charge is not an oxidation state: in a salt it's usually smaller, and in an alloy it also counts how the atoms share the space.", "Our own script averages the atoms' charges, and gives any maximum of the density on a bond between two like atoms of a non-metal or metalloid to those atoms.", "Electrons between the atoms, as in an electride, count as an atom's unless the density has a maximum there.", "The remaining notes are on the crystal's structure and ground state.", "r²SCAN puts the magnetic metals Cr, Fe and Co too low in energy beside many of their compounds, so one that has been made can seem unstable, most of all where that element is among its competing phases.", "r²SCAN can give a metal moments that are too large, or that the real one lacks, and can choose the wrong order."], "structure": {"cell": {"a": 10.548, "b": 4.243, "c": 8.416, "beta": 107.89}, "sites": [["Ca", "2a", 0, 0, 0], ["La", "4i", 0.3863, 0, 0.6278], ["Co", "4i", 0.0878, 0, 0.6281], ["Co", "4i", 0.2381, 0, 0.9221], ["Ga", "4i", 0.305, 0, 0.2268]], "relaxed_in": "r²SCAN", "starting_structure": "a calculated one from the Open Quantum Materials Database"}, "values": {"mean_charges_e": {"Ca": 1.31, "La": 1.24, "Co": -0.66, "Ga": -0.58}, "charges_of_unlike_sites_e": {"Co1": -0.77, "Co2": -0.55}, "mean_basin_volumes_Å3": {"Ca": 15.4, "La": 24.0, "Co": 18.7, "Ga": 20.6}}, "ground_state": {"method": "r²SCAN", "program": "our DFT code", "energy_above_hull_meV_per_atom": 115, "magnetic_order": "ferromagnetic"}, "run_times": {"this_property": ["Our DFT code, r²SCAN single point with Bader charges (9 atoms, 576 k-points, spin-polarised): 32 s on 16 vCPUs (AMD EPYC)."]}}